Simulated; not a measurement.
{"formula": "Rb2SnH4", "space_group": "P2_1/m", "property": "electric field gradients and quadrupole couplings", "method": {"name": "r²SCAN", "program": "dft", "known_error": "In our tests on 74 crystals, 83 quadrupole couplings of various elements lay typically 10% from the measured ones, and within 25% four times in five, though small ones can be far off."}, "notes": ["The gradients are for atoms at rest. Vzz is the tensor's principal value of largest size. A coupling is the size of eQVzz/h, for the isotope's tabulated quadrupole moment Q (Stone, IAEA, INDC(NDS)-0833, 2021). A site's number counts its element's sites in the structure's order.", "Spin–orbit coupling is left out, which can move the gradients at and beside Sn. In our tests it moved some heavy elements' by next to nothing, and Bi's in Bi₂Se₃ by over half.", "Our tests had no ²H.", "The remaining notes are on the crystal's structure and ground state.", "The gap in r²SCAN is typically 20 to 30% too narrow, by our tests."], "caution": "Some of these results are doubtful; see the notes after them.", "values": {"sites": {"Rb1": {"Vzz_1e21_V_per_m2": -4.51, "asymmetry": 0.4, "Vzz_axis": "along c", "isotope": "87Rb", "quadrupole_coupling_size_MHz": 14.6, "highest_NQR_line_MHz": 7.48}, "Rb2": {"Vzz_1e21_V_per_m2": 4.47, "asymmetry": 0.45, "Vzz_axis": "at 58° to the line to its nearest atom, an H", "isotope": "87Rb", "quadrupole_coupling_size_MHz": 14.4, "highest_NQR_line_MHz": 7.44}, "Sn": {"Vzz_1e21_V_per_m2": -23.5, "asymmetry": 0.1}, "H1": {"Vzz_1e21_V_per_m2": 0.023, "asymmetry": 0.91, "isotope": "2H", "quadrupole_coupling_size_MHz": 0.0016, "highest_NQR_line_MHz": 0.0015}, "H2": {"Vzz_1e21_V_per_m2": 0.71, "asymmetry": 0.11, "isotope": "2H", "quadrupole_coupling_size_MHz": 0.049, "highest_NQR_line_MHz": 0.038}, "H3": {"Vzz_1e21_V_per_m2": 0.74, "asymmetry": 0.05, "isotope": "2H", "quadrupole_coupling_size_MHz": 0.051, "highest_NQR_line_MHz": 0.039}}}, "structure": {"cell": {"a": 5.026, "b": 5.993, "c": 10.777, "beta": 101.67}, "sites": [["Rb", "2e", 0.081, 0.25, 0.1653], ["Rb", "2e", 0.7677, 0.25, 0.5501], ["Sn", "2e", 0.4283, 0.25, 0.8753], ["H", "2e", 0.2132, 0.25, 0.424], ["H", "2e", 0.7833, 0.25, 0.8661], ["H", "4f", 0.3588, 0.0352, 0.7561]], "relaxed_in": "r²SCAN", "starting_structure": "a calculated one from the Alexandria database"}, "ground_state": {"method": "r²SCAN", "program": "dft", "energy_above_hull_meV_per_atom": 30, "magnetic_order": "none"}, "notes_on_the_results": {"notes": ["Where the asymmetry is near 1, Vzz's sign and axis say little."]}, "run_times": {"this_property": ["r²SCAN single point with electric field gradients (14 atoms, 120 k-points): 20 s on 4 vCPUs (Intel Xeon)."]}}